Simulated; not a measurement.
{"property": "formation energy and charge levels of a defect in a 2D semiconductor or insulator", "host": "monolayer InSe (GaSe type)", "formula": "InSe", "defect": "the atoms of N₂ on a site of Se", "symbol": "N₂_Se", "series": ["Groups on a site of Se, in monolayer InSe, with what is put in changing", "Monolayers with N₂ on the site of an anion, with the host changing"], "method": "Plane-wave PAW DFT in our DFT code, on a free-standing monolayer that repeats only in its plane, with no symmetry and no vibrations. r²SCAN+rVV10 made 79 rough relaxations in a cell of 36 sites at one k-point, from different sites, remade bonds, random moves and net spins, and from the lowest neutral shapes among 120 relaxations in a learned potential. The search had no starts from the learned potential PET-MAD. In 3,051 other cases its starts gave a neutral form over 0.1 eV (4% of a typical gap) below the other first starts' in 1.0%, and such a form of another defect in 2.4%. That test covered only neutral states. r²SCAN+rVV10 relaxed the lowest few at each charge in the main cell of 144 sites at Γ, and HSE06, which has no dispersion here, relaxed the lowest few of those, and each charge's shape at the next. r²SCAN+rVV10 also tried HSE06's lowest. rev-vdW-DF2 relaxed only r²SCAN+rVV10's lowest, or failing that HSE06's. Each of these three functionals has its own lattice, which is held. Forces were brought under 0.025 eV/Å. The charges from −2 to +2 were tried. The screened hybrid is a single point on HSE06's structure. It is r²SCAN with a share of exact exchange that follows the sheet's calculated screening, from 14% at short range to 100% at long range. Spin–orbit coupling is only in the values that name it, which are single points with any moment along the normal. Each listed charge's lowest state in the main cell was tested by our DFT code's search for lower electronic states. A charged cell is corrected to a lone defect by our own form of the dielectric-slab correction (after Komsa and others, Phys. Rev. X 4, 031044), with r²SCAN+rVV10's static polarisabilities and the far atoms' potentials.", "lab_check_and_known_error": "This kind missed its lab check for levels, sites and ionisation energies, and passed it for the type of doping. The levels were measured by tunnelling in Mo and W dichalcogenides on substrates, while these sheets are free, and are themselves uncertain by 0.1 to 0.35 eV. With spin–orbit shifts added, HSE06's one-electron levels missed 21 measured depths by 0.30 eV on average (14% of the gap, against a mark of 10%), mostly by being shallower, and ordered 87% of clearly different pairs rightly. Its charge transition levels missed 12 by 0.29 eV (15%), the screened hybrid's by 0.27 (14%), and both ordered only 55% rightly. HSE06 had the measured type of doping in 24 of 26 cases, and the site, shape or spin in 10 of 14, some of them measured on thicker crystals, and two hosts' ionisation energies missed by 3% on average. Before doubtful measurements were set aside those were 25 of 29, 10 of 15 and, for three hosts, 6%. No formation energy was checked against a measurement. In r²SCAN+rVV10, and mostly in Mo and W dichalcogenides, a cell about twice as large moved formation energies and levels by 0.02 eV on average (under 1% of the mean energy or gap), though a shallow carrier's can move by 0.2. In that functional VASP repeated 49 formation energies to 0.02 eV on average (0.7% of their mean size), and 99 levels to under 0.01 eV (0.3% of the gap). In 59 cases from across this kind, a search with three times the starts found an HSE06 state that was over 0.1 eV lower (4% of a typical gap) at 10 of 195 charges, by up to 0.85 eV, though at none in a Mo or W dichalcogenide.", "definitions": "A defect counts as named while its guests stay near their sites and no other atom leaves its own by most of a bond. Other defects of the same atoms, such as swaps, weren't searched in full. Charge transition levels are thermodynamic, between the lowest shapes and spins found at each charge, and include the weakly screened energy of charging a sheet in vacuum. Of the band gaps, only the screened hybrid's and G₀W₀'s have that energy too, so a level just beyond another method's edge (a negative depth) can be inside a free sheet's gap. The screened hybrid's depths can be a few tenths of an eV too large, as its gap is mostly wider than G₀W₀'s and lacks spin–orbit coupling. A substrate or a dielectric would narrow the gap, and make donors and acceptors shallower. A carrier spreads over the cell if its mean weight on the outer half of the atoms is over 60% of that on all. A charge that is only such a carrier isn't counted, and a method that doesn't hold a charge has no value for its levels. A defect that is positive at mid-gap acts as a donor, and one that is negative as an acceptor, while a neutral one may still be a deep trap. There two charges are given where a level lies within 0.1 eV, and a neutral defect's spread carrier counts as given up. The screening length is 2π times the in-plane polarisability. One-electron levels are Kohn–Sham eigenvalues above that method's valence band, aligned by the far atoms with no charge correction. They're among the ten bands on either side of the last filled one, less those that spread over the cell. Without spin or spin–orbit coupling each holds two electrons. HSE06's solid reservoirs have r²SCAN+rVV10's cells, which are scaled to its own minimum unless they hold layers, chains or molecules. In a limit that is rich in one of the host's elements, the monolayer sets the other's, and no further compound is considered. A method in which the monolayer is unstable against its elements has no such limits. Heights count from the bent sheet, and nearest atoms are in Å from the defect's middle, with z along the normal. Moments are Hirshfeld's. A small v is a vacancy.", "notes": ["In HSE06 and r²SCAN+rVV10 neutral N₂_Se is metastable, since the same atoms are lower as another defect, which is described at the end. No barrier between them was calculated, and no other neutral value is of that form.", "At the charge +2 the atoms ended in HSE06 as another defect than when neutral, or didn't settle, so the levels and the stable charges leave it out.", "At the charge -1 the atoms ended in HSE06 as another defect than when neutral, or didn't settle, so the levels and the stable charges leave it out."], "host_values": {"lattice_constants_Å": {"HSE06": [4.039], "r²SCAN+rVV10": [4.007], "rev-vdW-DF2": [4.049]}, "bonds_in_HSE06_Å": {"In–Se": [2.65], "In–In": [2.8]}, "band_gap_eV": {"HSE06": 2.27, "screened hybrid": 3.18, "r²SCAN+rVV10": 2.07, "rev-vdW-DF2": 1.46, "r²SCAN+rVV10 with spin–orbit coupling": 2.05, "G₀W₀ from r²SCAN, on HSE06's structure": 3.02}, "valence_band_from_the_vacuum_eV": {"HSE06": -6.43, "screened hybrid": -6.95, "r²SCAN+rVV10": -6.27, "rev-vdW-DF2": -6.16, "r²SCAN+rVV10 with spin–orbit coupling": -6.24}, "static_screening_length_in_r²SCAN+rVV10_Å": 40.1, "carriers_trapped_by_the_perfect_sheet": {"about": "In the same cells and methods, the sheet with no defect was searched for a pair of holes or of electrons that traps itself, from joined atoms and broken bonds, and in HSE06 for a single carrier, from a few distortions. A positive depth means that they are lower trapped than in the band, and a negative one that the state is metastable. No barrier to trapping was calculated, and none of this was checked against a measurement.", "states": [{"carriers": "a hole", "structure_in_HSE06": "No bond is made or broken. The largest moment is 0.09 μB, on Se.", "transition": "(+1/0)", "above_the_valence_band_eV": {"HSE06": -0.24, "screened hybrid": 0.2}}, {"carriers": "two holes", "structure_in_HSE06": "One In lies 1.09 Å outwards from a site of In, with 3 Se at 2.52 Å. One In lies 1.09 Å outwards from a site of In, with 3 Se at 2.52 Å. Those two sites are 2.80 Å apart, one above the other.", "transition": "(+2/0)", "above_the_valence_band_eV": {"HSE06": -0.41, "screened hybrid": -0.05, "r²SCAN+rVV10": -0.74}}]}, "formation_energy_eV_per_formula_unit": {"HSE06": -1.29, "r²SCAN+rVV10": -1.2, "rev-vdW-DF2": -0.89}}, "formation_energy_when_neutral_eV": {"caution": "Some of these results are doubtful; see the notes after them.", "from N₂ gas and solid Se (P3_121)": {"HSE06": 4.03, "r²SCAN+rVV10": 3.61, "rev-vdW-DF2": 3.24}, "on the two limits": "They are lower bounds, since a guest's own compounds with the host's elements may form first, which can raise them by several eV.", "In-rich, with N from N₂ gas": {"HSE06": 2.74, "r²SCAN+rVV10": 2.41, "rev-vdW-DF2": 2.35}, "Se-rich, with N from N₂ gas": {"HSE06": 4.03, "r²SCAN+rVV10": 3.61, "rev-vdW-DF2": 3.24}, "notes_on_the_results": {"caution": ["At the charge 0 the same atoms were 1.5 eV lower as another defect, in HSE06, which isn't counted."]}}, "charge_with_the_Fermi_level_at_mid_gap": {"r²SCAN+rVV10": "+1 or 0"}, "charges_stable_within_the_gap": {"HSE06": [1, 0], "screened hybrid": [1, 0]}, "charge_transition_levels": [{"transition": "(+1/0)", "caution": "Some of these results are doubtful; see the notes after them.", "from_the_vacuum_eV": {"HSE06": -5.04, "screened hybrid": -5.1, "r²SCAN+rVV10": -5.15, "rev-vdW-DF2": -5.3, "r²SCAN+rVV10 with spin–orbit coupling": -5.15}, "above_the_valence_band_eV": {"HSE06": 1.39, "screened hybrid": 1.84, "r²SCAN+rVV10": 1.12, "rev-vdW-DF2": 0.85, "r²SCAN+rVV10 with spin–orbit coupling": 1.09}, "below_the_conduction_band_eV": {"HSE06": 0.88, "screened hybrid": 1.34, "r²SCAN+rVV10": 0.95, "rev-vdW-DF2": 0.61, "r²SCAN+rVV10 with spin–orbit coupling": 0.95}, "notes_on_the_results": {"caution": ["At the charge +1 the same atoms were 0.5 eV lower as another defect, in HSE06, which isn't counted. At the charge 0 the same atoms were 1.5 eV lower as another defect, in HSE06, which isn't counted."]}}, {"transition": "(0/-2)", "caution": "Some of these results are doubtful; see the notes after them.", "from_the_vacuum_eV": {"HSE06": -3.62, "screened hybrid": -3.67, "r²SCAN+rVV10": -3.68, "rev-vdW-DF2": -3.94, "r²SCAN+rVV10 with spin–orbit coupling": -3.68}, "above_the_valence_band_eV": {"HSE06": 2.82, "screened hybrid": 3.28, "r²SCAN+rVV10": 2.59, "rev-vdW-DF2": 2.22, "r²SCAN+rVV10 with spin–orbit coupling": 2.56}, "below_the_conduction_band_eV": {"HSE06": -0.55, "screened hybrid": -0.1, "r²SCAN+rVV10": -0.52, "rev-vdW-DF2": -0.76, "r²SCAN+rVV10 with spin–orbit coupling": -0.52}, "notes_on_the_results": {"caution": ["At the charge 0 the same atoms were 1.5 eV lower as another defect, in HSE06, which isn't counted. At the charge -2 the same atoms were 2.1 eV lower as another defect, in HSE06, which isn't counted. The charge -1 is left out, and may be lower than both at this level, which therefore doesn't show a negative U."]}}], "agreement_of_the_methods": "HSE06, r²SCAN+rVV10 and rev-vdW-DF2 agree on the sign of the formation energy from the elements, and span 0.79 eV, or 20% of the largest. From the vacuum, the 4 functionals' (+1/0) levels span 0.26 eV, or 11% of HSE06's gap. From the vacuum, the 4 functionals' (0/-2) levels span 0.32 eV, or 14% of HSE06's gap.", "states": [{"charge": 1, "method": "HSE06", "net_spin_μB": 1, "structure": "One N lies 0.75 Å inwards and 0.49 Å sideways from a site of Se, with 1 N at 1.15 Å and 2 In at 2.46 Å. From it, that site's other neighbours are 1 In at 3.37 Å. One N lies 0.57 Å inwards and 0.65 Å sideways from a site of Se, with 1 N at 1.15 Å and 1 In at 2.31 Å.", "largest_moments_μB": ["N 0.46", "N 0.22", "In 0.08", "In 0.07"], "Bader_charges_e": ["N -0.37", "N -0.29"], "one_electron_levels_in_the_gap_eV": {"HSE06": ["0.37: up, filled, 62% on N, 22% on In, 16% on Se"], "r²SCAN+rVV10 with spin–orbit coupling": ["0.53: filled", "1.71: empty", "1.78: empty", "1.91: empty"]}, "charge_correction_eV": 0.68, "nearest_atoms": ["N 0.03 0.57 1.87", "N -0.03 -0.57 2.04", "In 0.06 -2.75 1.29", "In 2.24 1.48 1.28", "In -2.16 1.52 1.27", "Se -1.99 -3.52 2.67", "Se 2.11 -3.52 2.69", "Se 2.06 3.66 2.68", "Se -1.97 3.68 2.69", "Se -3.89 0.09 2.64", "Se 3.99 0.08 2.64", "In 0.05 -2.35 -1.49", "In -2.02 1.30 -1.51", "In 2.11 1.29 -1.51"]}, {"charge": 0, "method": "HSE06", "net_spin_μB": 0, "structure": "One N lies 0.83 Å inwards and 0.47 Å sideways from a site of Se, with 1 N at 1.20 Å and 2 In at 2.27 and 2.30 Å. From it, that site's other neighbours are 1 In at 3.19 Å. One N lies 0.85 Å inwards and 0.89 Å sideways from a site of Se, with 1 N at 1.20 Å and 1 In at 2.17 Å.", "Bader_charges_e": ["N -0.53", "N -0.47"], "one_electron_levels_in_the_gap_eV": {"HSE06": ["1.04: filled, 55% on N, 28% on In, 17% on Se"], "r²SCAN+rVV10 with spin–orbit coupling": ["1.13 (×2): filled"]}, "nearest_atoms": ["N 0.59 -0.11 1.82", "N -0.59 0.11 1.80", "In -1.99 1.70 1.35", "In 0.52 -2.33 1.34", "In 2.32 1.35 1.43", "Se -3.83 0.35 2.68", "Se -1.61 -3.20 2.66", "In -3.60 -1.97 1.41", "In -1.83 1.48 -1.44", "Se 4.33 0.18 2.68", "In 0.31 -2.17 -1.44", "Se 2.46 -3.38 2.75", "In 2.30 1.41 -1.38", "Se 2.23 3.69 2.68", "Se -1.78 3.90 2.74"], "next_states_found": [{"higher_by_eV": {"HSE06": 0.51}, "net_spin_μB": 2, "structure": "One N lies 0.76 Å inwards and 0.48 Å sideways from a site of Se, with 1 N at 1.15 Å and 2 In at 2.46 Å. From it, that site's other neighbours are 1 In at 3.38 Å. One N lies 0.59 Å inwards and 0.66 Å sideways from a site of Se, with 1 N at 1.15 Å and 1 In at 2.32 Å."}]}, {"charge": -2, "method": "HSE06", "net_spin_μB": 0, "structure": "One N lies 0.93 Å inwards and 1.04 Å sideways from a site of Se, with 1 N at 1.18 Å and 1 In at 2.20 Å. From it, that site's other neighbours are 2 In at 2.61 and 3.02 Å. One N lies 1.60 Å from the sheet's middle plane, with 1 N at 1.18 Å and 1 In at 2.26 Å. Of the host's atoms, these have drawn together: In–In from 4.04 to 3.09 Å. The sheet bends by 0.2 Å across the cell.", "Bader_charges_e": ["N -0.44", "N -0.44"], "one_electron_levels_in_the_gap_eV": {"HSE06": ["0.09: filled, 65% on Se, 34% on In", "0.12: filled, 66% on Se, 33% on In", "0.22: filled, 66% on Se, 32% on In", "1.23: filled, 57% on In, 37% on Se, 6% on N", "1.34: filled, 39% on N, 38% on In, 24% on Se"], "r²SCAN+rVV10 with spin–orbit coupling": ["0.09 (×2): filled", "0.15 (×2): filled", "0.25 (×2): filled", "1.17 (×2): filled", "1.35 (×2): filled"]}, "charge_correction_eV": 2.67, "nearest_atoms": ["N 0.33 -0.45 1.80", "N -0.79 -0.13 1.70", "In 1.74 1.74 1.85", "In 0.58 -2.56 1.22", "In -1.33 2.07 1.72", "In -3.05 -1.42 1.46", "Se -3.58 0.77 2.84", "Se -1.49 -3.20 2.72", "In -1.65 1.78 -1.14", "In 0.46 -1.96 -1.52", "Se 2.62 -3.17 2.72", "Se 4.28 0.55 2.70"]}], "the_same_neutral_atoms_as_another_defect": {"lower_by_eV": {"HSE06": 1.54, "r²SCAN+rVV10": 1.32}, "method": "HSE06", "net_spin_μB": 0, "structure": "One N lies 2.82 Å beyond the sheet's outer plane of atoms, with 1 N at 1.09 Å. One N lies 3.89 Å beyond the sheet's outer plane of atoms, with 1 N at 1.09 Å. A site of Se is empty, and around it In–In is 3.40 Å, against 4.04 Å in the perfect sheet. No covalent bond's length joins the N₂ to the sheet."}, "run_times": ["r²SCAN+rVV10 single point in our DFT code (36 atoms): 12 s on 4 vCPUs (AMD EPYC).", "r²SCAN+rVV10 rough relaxations of the search, up to eight in turn, in our DFT code, 16 runs (37 atoms): 100 to 1,133 s each on 4 vCPUs (AMD EPYC 9755).", "relaxations with a learned potential, and not DFT (37 atoms): 3 s on one shared H100.", "r²SCAN+rVV10 single point in our DFT code, 5 runs (144 to 145 atoms): 93 to 441 s each on 16 vCPUs (AMD EPYC, AMD EPYC 9755, Intel Xeon 6975P-C).", "r²SCAN+rVV10 relaxation in our DFT code, 5 runs (145 atoms): 496 to 916 s each on 16 vCPUs (AMD EPYC 9755, Intel Xeon 6975P-C).", "r²SCAN+rVV10 relaxation in our DFT code, in which at least one calculation stopped for want of memory, 5 runs (145 atoms): 226 to 784 s each on 16 vCPUs (AMD EPYC 9755, Intel Xeon 6975P-C).", "r²SCAN+rVV10 relaxation in our DFT code, 5 runs (145 atoms): 21 to 60 s each on one H100.", "HSE06 single point in our DFT code (144 atoms): 19 s on one H100.", "HSE06 relaxation in our DFT code, 13 runs (145 atoms): 23 to 134 s each on one H100.", "r²SCAN+rVV10 search for a lower electronic state in our DFT code, in which at least one calculation stopped for want of memory, 4 runs (145 atoms): 260 to 495 s each on 16 vCPUs (AMD EPYC 9755).", "r²SCAN+rVV10 search for a lower electronic state in our DFT code, 4 runs (145 atoms): 18 to 28 s each on one H100.", "HSE06 search for a lower electronic state in our DFT code, 6 runs (145 atoms): 73 to 107 s each on one H100.", "screened hybrid single point in our DFT code (144 atoms): 60 s on one H200.", "screened hybrid single point with a search for a lower electronic state in our DFT code, 5 runs (145 atoms): 96 to 280 s each on one H100.", "rev-vdW-DF2 single point in our DFT code (144 atoms): 96 s on 16 vCPUs (AMD EPYC).", "rev-vdW-DF2 relaxation with a search for a lower electronic state in our DFT code, 5 runs (145 atoms): 424 to 2,718 s each on 16 vCPUs (AMD EPYC 9755).", "r²SCAN+rVV10 spin–orbit single point in our DFT code (144 atoms): 19 s on one H200.", "r²SCAN+rVV10 spin–orbit single point with a search for a lower electronic state in our DFT code, 4 runs (145 atoms): 20 to 66 s each on one H100.", "r²SCAN+rVV10 single point in our DFT code, in which at least one calculation stopped for want of memory (145 atoms): 251 s on 16 vCPUs (AMD EPYC 9755).", "r²SCAN+rVV10 single point in our DFT code (145 atoms): 16 s on one H100.", "r²SCAN+rVV10 search for a lower electronic state in our DFT code (145 atoms): 1,002 s on 16 vCPUs (AMD EPYC 9755)."]}